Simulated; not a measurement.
{"formula": "CoSi2", "space_group": "Fm-3m", "property": "sound speeds, the Debye temperature, and rough estimates of the thermal conductivity", "method": {"name": "Christoffel's equation for sound, starting from the crystal as relaxed in r²SCAN+D3", "program": "dft", "run_in": "r²SCAN+D3", "by_quantity": ["Debye temperature, longitudinal speed of sound, transverse speed of sound: r²SCAN+D3, from the elastic constants"], "in_general": "The elastic constants, from strained cells in the ground state's own method, give the speeds and the Debye temperature. Cahill's model gives the conductivity of a glass, and Slack's formula a rough one for the crystal, with no scattering calculated and the anharmonicity guessed from Poisson's ratio. In our test on 51 measured crystals, with r²SCAN's elastic constants, Slack's was typically off by a factor of 2.6, either way. The ground state's own program gives the stresses. Our own scripts fit the elastic constants to them, and apply the published formulas."}, "structure": {"cell": {"a": 5.29}, "sites": [["Co", "4a", 0, 0, 0], ["Si", "8c", 0.25, 0.25, 0.25]], "relaxed_in": "r²SCAN+D3", "starting_structure": "a measured one from the Crystallography Open Database"}, "values": {"longitudinal_sound_speed_of_a_polycrystal_in_km/s": 7.81, "shear_sound_speed_of_a_polycrystal_in_km/s": 3.99, "Debye_mean_of_the_sound_speeds_in_km/s": 4.44, "highest_sound_speed_in_any_direction_in_km/s": 8.2, "lowest_sound_speed_in_any_direction_in_km/s": 3.3, "acoustic_impedance_of_a_polycrystal_in_MRayl": 40.3, "Debye_temperature_from_the_elastic_constants_in_K": 572, "least_lattice_thermal_conductivity_at_300_K_by_Cahill's_model_in_W/(m_K)": 1.28, "lattice_thermal_conductivity_at_300_K_by_Slack's_formula_in_W/(m_K)": null}, "notes_on_the_results": {"notes": ["Sound, from the elastic constants by the DFT code's r²SCAN+D3: in a polycrystal 7.81 km/s lengthwise and 3.99 in shear, from a bulk modulus of 205 GPa, a shear modulus of 82.3 GPa and a density of 5.16 g/cm³. Its acoustic impedance is 40.3 MRayl.", "The three waves' speeds in km/s are 7.37, 4.54 and 4.54 along a. Over all directions they range from 3.30 to 8.20.", "Debye temperature: 572 K, from a mean speed of 4.44 km/s, which is over the single crystal's directions and weights the slowest waves most.", "Cahill's model gives 1.28 W/(m K) at 300 K for the conductivity that its lattice would have as a glass, which is roughly the least that it could have.", "In r²SCAN+D3 it is a metal, whose electrons carry and scatter heat, so Slack's estimate is left out."]}, "run_times": {"this_calculation": ["r²SCAN+D3 relaxation in a fixed cell for the elastic constants, 2 runs (3 atoms, 20×20×20 k-mesh, 4 steps): 13 to 31 s each on 16 vCPUs (AMD EPYC)."]}}